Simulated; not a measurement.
{"material": "amorphous Si₈₅Al₁₅ oxide", "family": "silicate glasses and oxynitrides", "design": {"base": "Si", "second": "Al", "second_percent": 15, "third": null, "third_percent": 0, "fourth": null, "fourth_percent": 0, "nitrogen": 0}, "nominal_atomic_percent": {"Al": 5.13, "O": 65.81, "Si": 29.06}, "method": "One cell of this glass, which learned potentials quenched from the melt and DFT then relaxed. One cell's values scatter about the glass's. Springs kept the hot anions from pairing. So fast a quench leaves more disorder than a real glass has, and the composition may really crystallise or unmix. VASP then calculated the cells in r²SCAN+rVV10 at one k-point, without spin. A cell counts as relaxed if no force is over 0.15 eV/Å. A learned potential proposes how the ions follow a strain or a field, and directions in which it slides are pinned. That can leave one cell's modulus a fifth too high. The moduli are Voigt's averages, an upper bound. Neighbours are counted within 1.32 times the cation's usual distance to its three nearest anions, and their means are over the cations. The mean bond length averages each kind of bond's median. The formation energy is from the elements' crystals and molecules, whose runs had their own cutoff and k-meshes, with no correction. The electrons' responses are plain r²SCAN's. The spectrum is of independent electrons on a finer mesh, with the empty bands raised by HSE06's shift. Tauc's line is fitted where α is 30,000 to 200,000 per cm, and no gap is given where it ends well below the cells' lowest transitions. The index is at 633 nm, from ε∞ in a finite field, with that spectrum's dispersion.", "check_against_measurements": {"summary": "Against measurements on dense films and bulk glasses of oxides and oxynitrides, this method's mean error, and its root-mean-square error in a change, were: density 1% low and 5% (45 cases); Young's modulus 18% low and 21% (29 cases); index 1% high and 3% (34 cases); dielectric constant κ 3% low and 37% (76 cases); Tauc gap 13% low and 23% (31 cases, and 1 with no value). Over amorphous materials of all sorts, they were 1% high and 2% for 50 bond lengths, and 1% high and 13% for 53 coordination numbers. No formation energy or thermal conductivity was compared.", "properties": {"density": {"bar": "met", "least_change_taken_as_resolved": "12%"}, "Young's modulus": {"bar": "missed, with an error in a change of 21% (23% among films), against a bar of 11% and 64% for predicting no change", "least_change_taken_as_resolved": "26%"}, "refractive index": {"bar": "missed, with an error in a change of 4.1% among films, against a bar of 3.5% and 19% for predicting no change", "least_change_taken_as_resolved": "7%"}, "dielectric constant κ": {"bar": "missed, with an error in a change of 37% (45% among films), against a bar of 15% and 90% for predicting no change", "least_change_taken_as_resolved": "57%"}, "Tauc gap": {"bar": "missed, with an error in a change of 23%, against a bar of 9% and 39% for predicting no change", "least_change_taken_as_resolved": "26%"}, "mean bond length": {"bar": "missed, with an error in a change of 2.7% among films, against a bar of 2% and 22% for predicting no change", "least_change_taken_as_resolved": "4%"}, "mean coordination number": {"bar": "missed, with an error in a change of 13% (15% among films), against a bar of 10% and 69% for predicting no change", "least_change_taken_as_resolved": "17%"}}}, "atoms_in_the_cell": {"Al": 6, "O": 67, "Si": 29}, "density_g_per_cm3": 2.338, "youngs_modulus_gpa": 65.365, "mean_coordination": 4.029, "mean_bond_length_angstrom": 1.639, "formation_energy_ev_per_atom": -2.962, "static_dielectric_constant": 4.29, "refractive_index": 1.495, "tauc_gap_ev": 7.11, "bulk_modulus_gpa": 36.303, "shear_modulus_gpa": 27.237, "electronic_dielectric_constant": 2.211, "hse06_gap_between_levels_at_gamma_ev": 6.184, "failures": [], "structure_from_the_learned_potential": {"cubic_cell_side_angstrom": 11.372, "positions_angstrom": {"Al": [[10.158, 5.237, 5.985], [6.062, 3.694, 4.74], [4.107, 2.21, 6.88], [8.743, 9.134, 1.255], [3.915, 9.592, 11.205], [10.734, 0.564, 9.758]], "O": [[6.199, 2.922, 3.215], [8.784, 7.561, 2.004], [7.996, 10.288, 2.327], [2.55, 8.554, 9.904], [2.921, 9.953, 5.782], [0.304, 8.516, 8.296], [6.982, 6.083, 0.747], [9.194, 2.254, 7.714], [9.846, 6.567, 4.705], [2.846, 6.228, 2.938], [9.871, 9.291, 4.698], [0.447, 10.338, 10.204], [8.021, 8.899, 11.063], [8.903, 5.108, 2.552], [5.454, 4.568, 10.383], [2.158, 6.415, 8.329], [0.021, 6.252, 6.915], [3.266, 9.208, 1.361], [5.603, 1.958, 9.931], [4.618, 7.087, 8.791], [1.764, 3.811, 10.098], [6.599, 10.963, 10.324], [3.945, 0.585, 7.308], [7.321, 0.503, 4.401], [4.294, 4.508, 4.286], [6.918, 3.521, 0.819], [1.783, 3.992, 3.696], [4.446, 3.409, 8.1], [10.538, 0.628, 0.098], [8.977, 4.816, 7.1], [5.295, 6.892, 3.809], [6.647, 5.265, 5.264], [9.85, 0.294, 3.649], [1.278, 10.869, 1.307], [9.736, 0.054, 6.264], [1.847, 4.572, 1.175], [0.595, 10.951, 5.112], [2.885, 2.786, 5.806], [0.334, 1.793, 9.057], [8.146, 1.575, 2.139], [3.098, 6.08, 10.741], [10.446, 9.448, 1.027], [5.33, 8.72, 10.869], [7.329, 0.593, 7.049], [6.758, 8.704, 8.709], [2.039, 10.448, 8.174], [1.583, 9.133, 3.471], [4.448, 9.436, 7.77], [4.064, 11.273, 10.853], [9.443, 7.904, 6.837], [0.941, 4.02, 7.678], [5.78, 1.194, 1.054], [2.804, 11.159, 3.4], [10.48, 4.257, 4.607], [4.868, 5.097, 1.698], [7.005, 3.633, 8.38], [7.676, 2.899, 5.767], [9.972, 6.705, 9.141], [2.323, 5.364, 5.879], [10.566, 4.152, 9.643], [5.676, 7.469, 6.479], [9.406, 5.676, 0.1], [7.591, 7.799, 4.868], [0.139, 5.841, 2.724], [0.537, 6.065, 10.783], [5.467, 2.14, 5.675], [9.429, 11.302, 8.831]], "Si": [[10.375, 10.838, 4.92], [8.92, 0.65, 7.513], [6.717, 9.322, 10.271], [0.531, 3.351, 9.134], [3.374, 10.5, 7.238], [11.292, 10.651, 0.503], [5.45, 8.188, 7.911], [10.422, 5.639, 10.279], [6.936, 1.374, 5.68], [1.314, 9.442, 9.153], [1.498, 5.461, 7.239], [10.574, 7.441, 7.872], [6.298, 6.829, 5.124], [3.178, 7.023, 9.444], [1.972, 10.322, 4.552], [2.286, 10.053, 2.27], [8.182, 3.45, 7.302], [8.318, 0.273, 3.072], [6.723, 2.28, 1.838], [9.133, 7.987, 5.221], [1.829, 5.111, 11.047], [10.165, 5.379, 3.492], [5.5, 0.657, 10.892], [5.605, 3.402, 9.22], [4.391, 5.758, 3.093], [2.789, 4.083, 4.947], [8.484, 6.165, 1.332], [1.62, 5.198, 2.629], [6.009, 4.818, 0.529]]}}, "structure_relaxed_by_dft": {"cubic_cell_side_angstrom": 11.331, "positions_angstrom": {"Al": [[10.128, 5.213, 5.972], [6.03, 3.694, 4.708], [4.079, 2.212, 6.852], [8.727, 9.095, 1.266], [3.903, 9.529, 11.15], [10.692, 0.552, 9.738]], "O": [[6.162, 2.913, 3.192], [8.753, 7.528, 2.02], [7.968, 10.25, 2.321], [2.564, 8.524, 9.874], [2.926, 9.907, 5.782], [0.305, 8.489, 8.282], [6.939, 6.081, 0.742], [9.156, 2.235, 7.701], [9.814, 6.541, 4.69], [2.806, 6.215, 2.926], [9.873, 9.264, 4.657], [0.452, 10.3, 10.191], [8.022, 8.873, 11.026], [8.824, 5.072, 2.559], [5.411, 4.571, 10.332], [2.154, 6.392, 8.306], [0.019, 6.244, 6.894], [3.267, 9.14, 1.353], [5.548, 1.957, 9.882], [4.626, 7.04, 8.752], [1.777, 3.798, 10.033], [6.579, 10.93, 10.275], [3.957, 0.589, 7.296], [7.285, 0.504, 4.381], [4.271, 4.5, 4.272], [6.876, 3.515, 0.795], [1.76, 3.961, 3.674], [4.399, 3.426, 8.058], [10.502, 0.635, 0.12], [8.949, 4.805, 7.093], [5.267, 6.888, 3.778], [6.635, 5.258, 5.222], [9.818, 0.32, 3.637], [1.297, 10.834, 1.324], [9.703, 0.035, 6.253], [1.839, 4.533, 1.163], [0.618, 10.947, 5.087], [2.851, 2.757, 5.777], [0.338, 1.765, 9.016], [8.11, 1.575, 2.114], [3.102, 6.061, 10.718], [10.427, 9.412, 1.061], [5.331, 8.678, 10.817], [7.29, 0.581, 7.029], [6.767, 8.676, 8.666], [2.035, 10.423, 8.159], [1.589, 9.094, 3.476], [4.438, 9.398, 7.779], [4.035, 11.21, 10.795], [9.405, 7.896, 6.805], [0.919, 4.004, 7.631], [5.743, 1.184, 1.041], [2.848, 11.103, 3.395], [10.428, 4.224, 4.599], [4.83, 5.081, 1.685], [6.965, 3.615, 8.347], [7.656, 2.89, 5.747], [9.922, 6.682, 9.114], [2.311, 5.352, 5.843], [10.528, 4.123, 9.615], [5.662, 7.457, 6.44], [9.367, 5.643, 0.116], [7.569, 7.798, 4.823], [0.111, 5.804, 2.691], [0.54, 6.044, 10.738], [5.44, 2.15, 5.656], [9.383, 11.241, 8.823]], "Si": [[10.356, 10.816, 4.899], [8.881, 0.632, 7.5], [6.719, 9.289, 10.225], [0.531, 3.328, 9.088], [3.377, 10.465, 7.234], [11.264, 10.621, 0.532], [5.453, 8.153, 7.882], [10.379, 5.613, 10.247], [6.904, 1.373, 5.664], [1.316, 9.412, 9.136], [1.492, 5.447, 7.208], [10.525, 7.424, 7.849], [6.281, 6.823, 5.083], [3.19, 6.986, 9.412], [1.991, 10.29, 4.546], [2.306, 9.999, 2.271], [8.153, 3.439, 7.281], [8.286, 0.282, 3.059], [6.684, 2.276, 1.816], [9.113, 7.971, 5.183], [1.832, 5.085, 11.001], [10.106, 5.342, 3.479], [5.463, 0.653, 10.837], [5.56, 3.403, 9.177], [4.354, 5.75, 3.077], [2.766, 4.059, 4.921], [8.439, 6.138, 1.339], [1.594, 5.167, 2.61], [5.966, 4.817, 0.516]]}}, "run_times": ["melt and quench on the learned potential PET-MAD-S 1.6 (with VASP's single points, to correct its pressure), 4 runs (97 to 102 atoms): 5,007 to 5,556 s each on 4 vCPUs (AMD EPYC).", "r²SCAN+rVV10 relaxation in VASP, 6 runs (97 to 102 atoms): 191 to 400 s each on 16 vCPUs (AMD EPYC, Intel Xeon).", "r²SCAN response to a field in VASP, 4 runs (97 to 102 atoms): 709 to 927 s each on 16 vCPUs (AMD EPYC, Intel Xeon).", "r²SCAN+rVV10 force constants in VASP, 4 runs (97 to 102 atoms): 413 to 784 s each on 16 vCPUs (AMD EPYC, Intel Xeon).", "r²SCAN+rVV10 elastic constants in VASP, 6 runs (97 to 102 atoms): 454 to 1,148 s each on 16 vCPUs (AMD EPYC, Intel Xeon).", "HSE06 levels in VASP, 4 runs (97 to 102 atoms): 81 to 132 s each on 16 vCPUs (AMD EPYC, Intel Xeon).", "r²SCAN optical spectrum in VASP, 4 runs (97 to 102 atoms): 403 to 768 s each on 16 vCPUs (AMD EPYC, Intel Xeon).", "r²SCAN response to a field in VASP (again, by damped steps, as the Born charges had missed their sum rule) (97 atoms): 1,264 s on 16 vCPUs (AMD EPYC).", "melt and quench on the learned potential PET-MAD-S 1.6, 2 runs (102 atoms): 7,763 to 7,839 s each on 4 vCPUs (AMD EPYC)."]}